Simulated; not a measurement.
{"formula": "YAlO3", "space_group": "P6_3/mmc", "property": "each d shell's own U and V, and the gap and moments with them", "method": {"name": "linear response for U and V, starting from the crystal as relaxed in r²SCAN", "program": "dft", "settings": {"element": "Y"}, "run_in": "PBEsol+U+V", "as_run": ["The DFT code calculated U and V by linear response in PBEsol, without spin and with no atom moved, and repeated that until they were self-consistent."], "by_quantity": ["band gap: PBEsol with its own U and V"], "in_general": "U, the repulsion within a d shell, and V, that with the ligands' p shells, come from their occupations' response to shifted levels, self-consistently in PBEsol, on the ground state's structure and magnetic order. A U belongs to its functional and orbitals, here the 2+ ions'. Gaps missed measured ones by 0.7 eV on average. A 3d oxide's valence top can be falsely O p, as in LiCoO₂. The DFT code calculates the states, their responses and each U and V. Our own scripts take means, gaps and orbitals' shares from its outputs, and the middle of any V that it gives only as a range.", "caveats": ["U and V are calculated, but the orbitals on which they act were chosen here partly for giving gaps nearer to some measured ones, perhaps including this crystal's.", "This hexagonal YAlO₃ follows an early report. A later study finds that compound to hold carbonate."]}, "notes": ["The DFT code calculated U and V by linear response in PBEsol, without spin and with no atom moved, and repeated that until they were self-consistent."], "values": {"mean_U_by_linear_response_in_eV": 2.82, "mean_V_to_the_ligands_by_linear_response_in_eV": 0.63, "band_gap_by_PBEsol+U+V_in_eV": 3.55, "largest_moment_of_an_atom_by_PBEsol+U+V_in_μB": 0, "d_share_of_the_valence-band_top_by_PBEsol+U+V_in_%": 3}, "structure": {"cell": {"a": 3.456, "c": 11.365}, "sites": [["Y", "2a", 0, 0, 0], ["Al", "2c", "1/3", "2/3", 0.25], ["O", "2b", 0, 0, 0.25], ["O", "4f", "1/3", "2/3", 0.0916]], "relaxed_in": "r²SCAN", "starting_structure": "a calculated one from the Materials Project"}, "notes_on_the_results": {"notes": ["U: Y 2.82 eV. V: Y–O 0.77 eV at 2.25 Å and 0.18 eV at 2.84 Å.", "Raising the d levels of one Y atom drives electrons out of its shell at 0.170 per eV with the potential held, and at 0.119 once the other electrons have responded. U is roughly the difference of those two rates' reciprocals.", "Occupations of the natural d orbitals, out of 1: Y, 1.29 electrons, 0.19 × 2, 0.09 × 3 of each spin.", "Band gap: U and V give 3.55 eV, the same U alone gives 3.54 eV, and plain PBEsol gives 3.59 eV.", "Within 0.3 eV of the k-mesh's band edges, the valence band is 95% O p and 3% Y d, and the conduction band almost wholly of other orbitals than Y d and O p. Here d is counted on the 2+ ions' orbitals, and the other orbitals are all the rest, such as s bands and the other cations' empty shells."]}, "run_times": {"this_calculation": ["PBEsol+U+V self-consistent Hubbard parameters by DFPT with ground states and bands (10 atoms, 16 k-points, 9-point q-mesh): 49 s on 4 vCPUs (AMD EPYC)."]}}